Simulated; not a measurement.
{"formula": "ZnO", "space_group": "P6_3mc", "property": "point defect", "of": {"defect": "Sn on Zn's site"}, "method": {"name": "DD-RSH-CAM supercell at one k-point, with the atoms relaxed from where r²SCAN left them after a search in PBEsol, and corrected for its size, with r²SCAN's changes of energy in a larger supercell of 140 atoms", "program": "VASP 6.6.1, with our DFT code for the band gap and the permittivities, and pydefect 0.10.1 for the correction", "known_error": "This sort of defect wasn't checked systematically, but donors' levels deeper than 0.1 eV were 0.4 eV from measured ones on average, and anion vacancies' 0.2 eV; those tests had no larger supercell and no relaxation in the hybrid. This method failed a later check on impurities of many sorts, though it would have passed without the cases in Ge. It missed 6 of 24 measured levels, and we allowed at most a fifth. With each missed one put at a band edge, it was off by 19% of the gap on average, and a guess of mid-gap by 28%. That leaves out 82 more, which it hadn't settled or hadn't been run for. Of the 17 in hosts other than Ge it missed 3, and was off by 14%, against that guess's 25%."}, "notes": ["Charges from +2 to 0 were calculated, in a supercell of 72 atoms whose images lie 9.7 Å apart. There, at one mean-value k-point, away from Γ, VASP relaxed eight defect structures with PBEsol, and then, with r²SCAN, the best at each charge that the defect held. A relaxation stops, often at its first step in the second functional, once it is predicted to gain under 4 meV more in the first or 8 meV in the second, and that gain is counted. One that runs out of steps may have up to 50 meV left. The size correction (after Kumagai and Oba) uses a static permittivity of 8.8 to 9.7 by axis.", "VASP then relaxed the perfect cell and three of the defect's structures in DD-RSH-CAM, on the same lattice. The perfect cell's atoms moved by up to 0.01 Å, which gained 0.01 eV, and the defect's structures were given the same moves beforehand. The valence-band top is the perfect cell's highest level, moved by r²SCAN's step from its k-point to the true top, and the gap of 3.9 eV is DD-RSH-CAM's by our DFT code. DD-RSH-CAM's share of exact exchange falls from 100% at short range to 23% at long range, which is the inverse of the crystal's electronic permittivity, and is half way between at 0.3 Å.", "Only the nearest neighbours are listed, so longer bonds may be left out.", "In our tests on nine oxides of Zn, Cd or main-group metals, DD-RSH-CAM's gap was always wider than the measured one, by 0.7 eV on average. So this gap may be too wide, and levels may lie nearer one edge or both than is given.", "The remaining notes are on the crystal's structure and ground state.", "The gap of an oxide of Zn, Cd, In or tetravalent Sn in r²SCAN is often half the real one."], "caution": "Some of these results are doubtful; see the notes after them.", "structure": {"cell": {"a": 3.235, "c": 5.212}, "sites": [["Zn", "2b", "1/3", "2/3", 0], ["O", "2b", "1/3", "2/3", 0.3795]], "relaxed_in": "r²SCAN", "starting_structure": "a measured one from the Crystallography Open Database"}, "values": {"host_band_gap_eV": 3.92, "stable_charges": [2, 1, 0], "further_charges_may_be_stable": true, "transition_levels": [{"charges": "+2/+1", "above_valence_band_eV": null, "below_conduction_band_eV": null}, {"charges": "+1/0", "above_valence_band_eV": null, "below_conduction_band_eV": null}]}, "ground_state": {"method": "r²SCAN", "program": "our DFT code", "energy_above_hull_meV_per_atom": 0, "magnetic_order": "none"}, "notes_on_the_results": {"notes": ["A carrier that is widely spread in r²SCAN isn't shown to be localised in the hybrid. In so small a cell its exchange with itself and the size correction then make its level too deep, so that isn't settled.", "With r²SCAN, VASP also relaxed the states that are stable or nearly so in a larger supercell, of 140 atoms whose images lie 12.4 Å apart, and corrected them likewise. That changed their energies by −0.06 eV at +2 and −0.02 eV at +1. DD-RSH-CAM wasn't run in that cell, and its energies at those charges are given the same changes.", "As the Fermi level rises through the gap, the defect's charge goes from +2 to +1, then 0. (+2/+1) isn't settled, and came out 3.36 eV above the valence-band top and 0.57 eV below the conduction-band bottom. (+1/0) isn't settled, and came out 3.73 eV above the valence-band top and 0.19 eV below the conduction-band bottom. No negative state was found to be stable in the gap.", "Counting from the valence-band top, the study from r²SCAN's energies, in HSE06's gap of 2.5 eV, has (+2/+1) shallow, about 0.13 eV from the conduction-band bottom by a hydrogen-like model; (+1/0) shallow, about 0.034 eV from the conduction-band bottom by a hydrogen-like model. Not all of that study's levels are settled.", "At a charge of +2, it has 4 O at 1.95 Å, where Zn had 4 O at 1.97 Å. At a charge of +1, with one unpaired electron and 51% of the atoms' spin on one Sn and four O, it has 4 O at 2.00 Å, where Zn had 4 O at 1.97 Å. At a charge of 0, it has 4 O at 2.05 to 2.07 Å, where Zn had 4 O at 1.97 Å.", "The defect's own relaxation in DD-RSH-CAM gained 0.04 eV at +2, 0.03 eV at +1 and 0.02 eV at 0.", "The following capture's numbers are only for information, and aren't settled, since its level isn't. At a charge of +1 the defect can capture a hole from the valence-band top, which frees 3.36 eV. The atoms then move, by 0.8 amu^½ Å in mass-weighted distance, and give 0.46 eV to phonons, so the emission peaks at 2.89 eV. Of that relaxation, 0.26 eV is the correction for the cell's size, mostly for the ions' polarisation beyond it. The motion and its forces are only those within the cell. By the forces that set off that motion, the phonons' mean energy is 76 meV, and so the Huang–Rhys factor is 6.1. That makes the band 0.44 eV wide at half its height in the cold, and 0.47 eV at 300 K. The two states' parabolas cross 4.5 eV up, which is the classical barrier to capture without light. Any error in DD-RSH-CAM's gap passes into these energies.", "No run was made at a negative charge, since the search stops where PBEsol shows no level of the defect's own for more electrons, so such a state isn't ruled out."]}, "run_times": {"this_property": ["Our DFT code, r²SCAN DFPT permittivity and Born charges with their ground state (4 atoms, 600 k-points, 600-point k-mesh for the density and further k-points of its own for the field's response): 21 s on 4 vCPUs (Intel Xeon).", "Our DFT code, RPA@r²SCAN dielectric matrix at one q-point with its ground state (4 atoms, 18 k-points, 424 empty bands, 150 eV screening cutoff): 4 s on 4 vCPUs (Intel Xeon).", "Our DFT code, DD-RSH-CAM single point (4 atoms, 405 k-points): 11 s on 16 vCPUs (Intel Xeon).", "Our DFT code, DD-RSH-CAM's screened stand-in single point with band energies (4 atoms, 405 k-points, bands at 1 k-point): 10 s on 16 vCPUs (Intel Xeon).", "Our DFT code, r²SCAN single point (4 atoms, 245 k-points): 4 s on 4 vCPUs (Intel Xeon Platinum 8488C).", "Our DFT code, HSE06 single point with band energies (4 atoms, 405 k-points, bands at 1 k-point): 16 s on 16 vCPUs (AMD EPYC).", "Our DFT code, r²SCAN single point with band energies (4 atoms, 486 k-points, bands at 4 k-points): 6 s on 4 vCPUs (Intel Xeon Platinum 8488C).", "Our DFT code, r²SCAN DFPT Γ-point phonons, permittivity and Born charges with their ground state (4 atoms, 600 k-points, 600-point k-mesh for the density and further k-points of its own for the field's response): 44 s on 4 vCPUs (Intel Xeon).", "pydefect, finite-size charge corrections, 11 runs: 2 to 3 s each on 4 vCPUs, summing to 23 s.", "Its runs, timed or not, include those on the perfect crystal, and the semilocal search for the defect's structures."]}}